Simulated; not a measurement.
{"formula": "Li2PbSnSeS3", "space_group": "Cm", "property": "relaxed structure and formation energy", "method": {"name": "r²SCAN", "program": "dft", "known_error": "On compounds other than oxides and halides in our tests, it missed measured formation enthalpies by 0.06 eV per atom and volumes by 1.6% on average. Its competing phases and elements may have used any of our builds. Put on one zero, their energies agreed within 0.13 meV per atom in nine of ten, but about one magnetic run in fifty ended in another state."}, "notes": ["A learned potential took the relaxation's first steps, and DFT finished it. No distortion of lower symmetry was looked for, except any that an order of spins or orbitals brings, so the crystal may be unstable against one.", "The values with spin–orbit coupling rest on a further run, with no atom moved. All the others leave it out. In our tests on four compounds of Pb, formation energies lay 0.12 eV per atom below measured enthalpies on average without the coupling, and 0.03 below with it.", "The hull is built from a list of measured and predicted phases of these elements, in the same method. Most of those were relaxed by a learned potential and then loosely by DFT, which in a few left the potential's cell as it was.", "Without spin–orbit coupling, which lowers free atoms of Tl, Pb, Bi and Po, the cohesive energy is too high.", "A label such as S1 counts that element's sites, in the structure's order.", "Our list of phases has no other structure of this formula, so none was compared.", "The gap in r²SCAN is typically 20 to 30% too narrow, by our tests.", "With spin–orbit coupling a gap in r²SCAN is usually too narrow, so it needn't be nearer the real one than the gap without."], "values": {"formation_energy_eV_per_atom": -0.925, "energy_above_hull_meV_per_atom": 34, "cohesive_energy_eV_per_atom": 3.5, "band_gap_eV": 2.32, "gap_is_direct": false, "least_direct_gap_eV": 2.5, "density_g_per_cm3": 4.56, "volume_Å3_per_atom": 23.44, "magnetic_order": "none", "formation_energy_with_spin_orbit_eV_per_atom": -0.892, "band_gap_with_spin_orbit_eV": 1.72, "least_direct_gap_with_spin_orbit_eV": 1.79, "dimensions_of_bonding": 3, "is_polar": true, "nearest_neighbours_Å": {"Sn–S": 2.4, "Li–S": 2.44, "Sn–Se": 2.52, "Pb–S": 2.84}, "neighbours": {"Li": "3 S (1 at 2.44 and 2 at 2.50 Å) and 1 Se at 2.59 Å [LiS₃Se, with angles of 90 to 150°]", "Pb": "3 S (1 at 2.84 and 2 at 3.03 Å) and 2 Se at 3.10 and 3.41 Å [3 more S at 3.51 to 3.61 Å]", "Sn": "3 S (2 at 2.40 and 1 at 2.41 Å) and 1 Se at 2.52 Å [SnS₃Se tetrahedron]", "Se": "1 Sn at 2.52 Å, 2 Li at 2.59 Å and 2 Pb at 3.10 and 3.41 Å", "S1": "1 Sn at 2.41 Å, 2 Li at 2.44 Å and 1 Pb at 2.84 Å", "S2": "1 Sn at 2.40 Å, 2 Li at 2.50 Å and 1 Pb at 3.03 Å"}, "shortest_distances_of_other_pairs_Å": {"Li–Pb": 3.78, "Li–Sn": 3.88}, "lowest_mixture_of_other_formulas": [{"formula": "Li2SnS3", "space_group": "Cc", "share_of_atoms": 0.75, "formation_energy_eV_per_atom": -1.052, "structure_is_by_analogy": true}, {"formula": "PbSe", "space_group": "Fm-3m", "share_of_atoms": 0.25, "formation_energy_eV_per_atom": -0.676, "structure_is_from": "the Materials Project"}], "energy_above_that_mixture_meV_per_atom": 34}, "structure": {"cell": {"a": 8.304, "b": 9.458, "c": 6.296, "beta": 130.67}, "sites": [["Li", "4b", 0, 0.2403, 0], ["Pb", "2a", 0.4998, 0, 0.4557], ["Sn", "2a", 0.0219, 0, 0.5176], ["Se", "2a", 0.6308, 0, 0.0935], ["S", "2a", 0.0732, 0, 0.9411], ["S", "4b", 0.1764, 0.2103, 0.5046]], "relaxed_in": "r²SCAN", "before_relaxation": {"source": "a calculated one from the Open Quantum Materials Database", "space_group": "Cm", "cell": {"a": 8.187, "b": 9.465, "c": 6.256, "beta": 130.15}, "sites": [["Li", "4b", 0, 0.2418, 0], ["Pb", "2a", 0.4996, 0, 0.4721], ["Sn", "2a", 0.0215, 0, 0.5155], ["Se", "2a", 0.628, 0, 0.0818], ["S", "2a", 0.0652, 0, 0.9366], ["S", "4b", 0.1824, 0.2111, 0.5044]]}}, "notes_on_the_results": {"notes": ["Through its 1 Se and 3 S, Li shares an edge with 1 Pb, and corners with 4 Li (Li–S/Se–Li 137 to 146°), 3 Pb and 4 Sn. Through its 2 Se and 3 S, Pb shares edges with 2 Li, and corners with 6 Li, 2 Pb (Pb–Se–Pb 151°) and 5 Sn. Through its 1 Se and 3 S, Sn shares corners with 8 Li and 5 Pb.", "The formation energy is relative to bcc Li, fcc Pb, grey Sn, trigonal Se and orthorhombic S₈.", "The Li₂SnS₃ in the mixture lies 8 meV per atom below a measured form, which is in space group C2/c (COD 4002128).", "No moments survive from a start with parallel spins.", "The band gap is indirect, from the zone-boundary point k = (0.5, 0.5, −0.5) to a point near k = (0.61, 0, −0.03). The least direct gap lies at a point near k = (0.83, 0.29, −0.27). Here k is in the reciprocal axes of the conventional cell."]}, "run_times": {"relaxation_and_ground_state": ["The learned potential PET-MAD, first guess at the structure, which DFT may not use (8 atoms): 15 s on 4 vCPUs (AMD EPYC).", "r²SCAN single point, 3 runs (8 atoms): from 11 s (32 k-points) to 28 s (200 k-points) on 4 vCPUs (Intel Xeon), summing to 55 s.", "r²SCAN relaxation (8 atoms, 60 k-points, 7 steps): 27 s on 4 vCPUs (Intel Xeon).", "r²SCAN single point with band energies, 4 runs (8 atoms, 60 k-points): from 15 s (bands at 15 k-points) to 30 s (bands at 106 k-points) on 4 vCPUs (Intel Xeon), summing to 95 s.", "r²SCAN+SOC single point with band energies, 2 runs (8 atoms, 32 k-points): 13 s (bands at 13 k-points) and 15 s (with a search for the band edges over many further k-points) on 16 vCPUs (Intel Xeon).", "Together these used 20 vCPU-minutes."]}}